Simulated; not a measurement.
{"property": "capture of carriers at a defect's level", "host": "monoclinic HfO₂", "formula": "HfO2", "space_group": "P2_1/c", "defect": "Nb on a site of Hf next to an interstitial H", "symbol": "Nb_Hf–H_i", "level": "(0/-1)", "series": ["Capture at the levels of Nb_Hf–H_i in monoclinic HfO₂", "Capture at the (0/-1) level of Nb_Hf in monoclinic HfO₂, alone and with a neighbouring defect", "Capture at the (0/-1) level of H_i in monoclinic HfO₂, alone and with a neighbouring defect"], "method": "Every value is calculated by DFT, and not measured, in our plane-wave PAW DFT code. Each is under its method's name: the screened hybrid HSE06; DD-r²SCAN, which is r²SCAN with a share of 1/ε∞ = 0.22 of unscreened exact exchange; the middle-range hybrid HISS; or plain r²SCAN, whose gap is too narrow. The cell has 144 sites, on r²SCAN's lattice, with one mean-value k-point and smooth cutoffs centred on 510 eV (HSE06 and HISS) and 540 eV (DD-r²SCAN and r²SCAN). Each charge's start came from a search of many sites, shapes and spins in r²SCAN and HSE06, on an earlier build. HSE06 relaxed those starts. To find two states that a downhill path joins, one charge's structure is then given the other charge and relaxed. Each method relaxed both states at those spins, and followed each along the line through the minima, with closed shells kept unpolarised. Lower electronic states were searched for at both minima's structures, and not at the other points. The points take a looser SCF tolerance than the default, which moved a test's energy by under 0.2 meV. Where the carrier leaves its orbital on the defect, the difference of the two curves is extended as a straight line. Levels have Kumagai and Oba's correction (Phys. Rev. B 89, 195205), and count from that method's own band edges. The ions beyond the cell are added, as a second vibration that a point charge displaces, to the relaxation energies, Huang–Rhys factors, light, barriers and cross-sections. Cross-sections follow Alkauskas, Yan and Van de Walle (Phys. Rev. B 90, 075202), on each method's anharmonic curves. All take HSE06's electron–phonon coupling with the bands within 26 meV of the edge, uncorrected for the cell's charge, and a point charge's Sommerfeld factor at HSE06's harmonic mean mass. That analysis is by our own code. There is no spin–orbit coupling, dispersion term, vibrational entropy or narrowing of the gap by vibrations.", "lab_check": {"result": "This kind missed most of the marks that were set before it was compared with measurements. Only its levels passed. The figures are HSE06's, mostly for Si, Ge and GaN, and no gate oxide or silicon nitride was checked.", "levels": "Passed in HSE06 and DD-r²SCAN, and missed in the other two. 55 of 57 were found, and missed by 0.13 eV on average (10% of the gap), and by up to 0.67. DD-r²SCAN's missed by 0.13, HISS's by 0.18 and r²SCAN's by 0.28. Differences within a host missed by 0.14 eV, which is 90% of their mean size, though those over 0.2 eV had the right sign in 93% of pairs. The only three in oxides (Ga₂O₃ and ZnO) were all about 0.4 eV too shallow (34 to 71% of their depth). HSE06's gaps of GaN and AlN are 8% too narrow, and the other hybrids' 5 to 16% too wide. Oxides' gaps may be further off.", "relaxation_energies": "Missed. 20 were too large by 0.17 eV on average (53% of the measured mean), as an offset and not a factor, and the other hybrids' were larger still. In GaN about 0.07 eV of that comes from how the measured ones are defined. Changes within a host were good to 28%, and those over 0.1 eV had the right sign in 96% of pairs. Ten phonon energies were 37% too low, largely as they leave out the ions beyond the cell.", "light": "Missed. All 16 energies were too low, by 0.45 eV on average (17%; DD-r²SCAN's missed by 12% and HISS's by 11%) and by up to 1.3 in ZnO, though changes over 0.2 eV within a host all had the right sign. Ten widths in GaN were within 11% on average, but their order was unreliable.", "cross_sections": "Missed badly. 30 of 44 got a value. The 16 that release under three times their relaxation energy were off by a median factor of 10, and by up to 10⁵. The other 14 were off by a median factor of about 6,000, and by up to 10¹⁰ or more, nearly all too low, as were all 7 at attractive centres.", "barriers": "Missed. The cross-sections' own had a value for only 11, which missed by 0.02 eV on average, or as much as their size. Of the 16 classical barriers on the curves, 8 were under 0.1 eV, and the rest were 0.12 to 2.3 eV. So a high barrier or a small cross-section here doesn't show that the real capture is slow."}, "known_error": "A random sample, of 69 levels of 25 defects, was repeated in HSE06 in a cell about twice as large, at one k-point. In gaps over 2 eV the levels moved by 0.3% of the gap on average, the relaxation energies by 1.5% of their mean and the barriers by 5% of theirs. In narrower gaps those were 1.3%, 7% and 27%, the last mostly in a few cases. Cross-sections typically moved under twofold, but at worst by over 10⁵ (in Ge). By the later, fuller set of those repeats, about one in nine distances between the minima, and one in seven Huang–Rhys factors, moved by 10% or more. Searching 26 crossings in all coordinates changed their barriers by about 20% of their mean, and lowered 5 by over 0.1 eV. In a small cell, VASP's HSE06 repeated 172 sums of the two relaxation energies to 0.3% of their mean in the wider gaps, and to 0.5% in the narrower. In one more it ended in another electronic state, and was 55% higher. A barrier that rests on an extended curve is rough. Searching 61 defects again, with three times the random moves, found a lower state at 7 of their 183 stable charges (4%).", "definitions": "Q is the mass-weighted distance along the straight line from the higher charge's minimum (x = 0) to the lower's (x = 1). A charge's relaxation energy is its energy at the other's structure above its own minimum. Its phonon energy is from the cell's curvature along Q about that minimum, and its Huang–Rhys factor counts the phonons in its relaxation. A barrier on the curves is the least classical energy at which the two states meet, with the carrier at its band's edge. Tunnelling or a crossing off the line can make a real activation energy far lower, and a repulsive centre's field adds to it. Marcus's is (released − λ)²/4λ, for the mean relaxation energy λ, where the two are within twofold. A capture is inverted if it releases more than the final charge's relaxation energy. Light's energies are vertical ones, between the level and that band's edge. They're given where they lie in the gap and both charges keep the carrier on the defect, and don't show that it glows. A width is at half height, for a Gaussian. It takes one vibration along the line for all those in the cell, and so is narrower than they would give wherever soft and stiff ones both take part. A cross-section is for direct capture by many phonons alone, into one final structure, and is the coefficient over √(3kT/m), with the density-of-states mass. It leaves out capture through excited or hydrogen-like states, other vibrations, Auger capture and light, so a real one can be far larger. The carrier is taken to be in its band, though many oxides trap holes by themselves. A host's atom between the sites, with an empty site beside it, has sometimes just swung aside by about 1 Å, with its bonds whole. A small v is a vacancy.", "notes_with_values_in_HSE06_unless_they_name_another_method": ["In this host HSE06 traps a hole with no defect, about 0.11 eV from its band's edge. So a defect binds one only by as much as its level is deeper than that."], "band_gap_eV": {"HSE06": 5.72, "DD-r²SCAN": 6.58, "HISS": 6.58, "r²SCAN": 4.59}, "level_above_valence_band_eV": {"HSE06": 4.27, "DD-r²SCAN": 4.64, "HISS": 4.73, "r²SCAN": 3.59}, "distance_between_the_minima_u½Å": {"HSE06": 1.75, "DD-r²SCAN": 1.67, "HISS": 1.65, "r²SCAN": 1.69}, "longest_move_of_an_atom_Å": {"HSE06": 0.18, "DD-r²SCAN": 0.16, "HISS": 0.16, "r²SCAN": 0.16}, "part_of_each_relaxation_energy_from_ions_beyond_the_cell_eV": 0.28, "states": [{"charge": 0, "net_spin_μB": 0, "structure_in_HSE06": "One Nb lies on a 7-fold site of Hf, with 1 H at 1.69 Å and 7 O at 1.96 to 2.28 Å. One H lies between the sites, with 1 Nb at 1.69 Å, 6 O at 2.09 to 2.39 Å and 1 Hf at 2.49 Å. Those two atoms are 1.69 Å apart.", "relaxation_energy_eV": {"HSE06": 0.92, "DD-r²SCAN": 0.95, "HISS": 0.99, "r²SCAN": 0.85}, "phonon_energy_meV": {"HSE06": 43, "DD-r²SCAN": 46, "HISS": 47, "r²SCAN": 41}, "Huang_Rhys_factor": {"HSE06": 18.0, "DD-r²SCAN": 18.0, "HISS": 18.0, "r²SCAN": 17.0}}, {"charge": -1, "net_spin_μB": 1, "structure_in_HSE06": "One Nb lies on a 7-fold site of Hf, with 1 H at 1.76 Å and 7 O at 2.08 to 2.31 Å. One H lies between the sites, with 1 Nb at 1.76 Å, 6 O at 2.13 to 2.50 Å and 1 Hf at 2.26 Å. Those two atoms are 1.76 Å apart.", "relaxation_energy_eV": {"HSE06": 0.91, "DD-r²SCAN": 0.95, "HISS": 0.99, "r²SCAN": 0.82}, "phonon_energy_meV": {"HSE06": 42, "DD-r²SCAN": 44, "HISS": 46, "r²SCAN": 40}, "Huang_Rhys_factor": {"HSE06": 19.0, "DD-r²SCAN": 18.0, "HISS": 19.0, "r²SCAN": 17.0}}], "electron_capture": {"reaction": "Nb_Hf–H_i(0) + e⁻ → Nb_Hf–H_i(-1)", "centre": "neutral", "energy_released_eV": {"HSE06": 1.45, "DD-r²SCAN": 1.94, "HISS": 1.84, "r²SCAN": 0.99}, "barrier_rests_on_an_extended_curve_in": "DD-r²SCAN and r²SCAN", "barrier_on_the_curves_eV": {"HSE06": 0.08, "r²SCAN": 0.01}, "Marcus's_barrier_eV": {"HSE06": 0.08, "DD-r²SCAN": 0.26, "HISS": 0.19, "r²SCAN": 0.01}, "emitted_light_eV": {"HSE06": 0.53, "DD-r²SCAN": 0.99, "HISS": 0.86, "r²SCAN": 0.17}, "its_width_at_0_K_eV": {"DD-r²SCAN": 0.54, "HISS": 0.56}, "absorbed_light_that_frees_the_carrier_eV": {"HSE06": 2.37, "DD-r²SCAN": 2.89, "HISS": 2.83, "r²SCAN": 1.84}, "direct_multiphonon_cross_section_at_300_K_cm²": {"HSE06": 1.6e-15, "DD-r²SCAN": 3.1e-17, "HISS": 1.4e-16, "r²SCAN": 7.9e-15}, "its_range_among_the_hybrids_in_decades": 1.7, "in_HSE06": {"coupling_eV_per_u½Å": 0.034, "coupling_taken_at": "Nb_Hf–H_i(-1)", "Sommerfeld_factor_at_300_K": 1.0, "coefficient_at_300_K_cm³_per_s": 1.5e-08, "cross_section_cm²": {"150 K": 1.6e-15, "450 K": 1.8e-15}, "its_activation_energy_near_300_K_eV": 0.01}}, "hole_capture": {"reaction": "Nb_Hf–H_i(-1) + h⁺ → Nb_Hf–H_i(0)", "centre": "attractive", "energy_released_eV": {"HSE06": 4.27, "DD-r²SCAN": 4.64, "HISS": 4.73, "r²SCAN": 3.59}, "barrier_on_the_curves_eV": {"HSE06": "over 2.5", "DD-r²SCAN": "over 2.5", "HISS": "over 2.5"}, "Marcus's_barrier_eV": {"HSE06": "over 2.5", "DD-r²SCAN": "over 2.5", "HISS": "over 2.5", "r²SCAN": 2.27}, "emitted_light_eV": {"HSE06": 3.35, "DD-r²SCAN": 3.69, "HISS": 3.75, "r²SCAN": 2.74}, "its_width_at_0_K_eV": {"HSE06": 0.52, "DD-r²SCAN": 0.54, "HISS": 0.55, "r²SCAN": 0.51}, "absorbed_light_that_frees_the_carrier_eV": {"HSE06": 5.19, "DD-r²SCAN": 5.59, "HISS": 5.72, "r²SCAN": 4.42}, "doubts_on_the_cross_section": "In HSE06 the capture releases over three times its relaxation energy, where one vibration gives far too little, and other routes usually take over. An attractive centre often captures much faster through its hydrogen-like states.", "direct_multiphonon_cross_section_at_300_K_cm²": {"HSE06": "under 1e-24", "DD-r²SCAN": "under 1e-24", "HISS": "under 1e-24", "r²SCAN": "under 1e-24"}, "in_HSE06": {"coupling_eV_per_u½Å": 0.01, "coupling_taken_at": "Nb_Hf–H_i(0)", "Sommerfeld_factor_at_300_K": 15.0}}, "agreement_between_methods": {"the_level_lies": {"in the gap's upper half": "HSE06, DD-r²SCAN, HISS and r²SCAN"}, "the_lower_barrier_on_the_curves_is": {"the electron's": "HSE06, DD-r²SCAN, HISS and r²SCAN"}, "the_electron's_capture_is": {"inverted": "HSE06, DD-r²SCAN, HISS and r²SCAN"}, "the_hole's_capture_is": {"inverted": "HSE06, DD-r²SCAN, HISS and r²SCAN"}, "range_of_λ_among_the_hybrids_as_percent_of_its_mean": 7}, "atoms_in_HSE06": {"orbital_that_takes_the_carrier": "By Löwdin's projections at x = 0.5 and one k-point, which can make like atoms differ, it has 77% on Nb1 (mostly d), and 1% on the half of the atoms that is furthest from the defect.", "bonds_and_near_distances_that_change_most_Å_from_0_to_-1": ["Hf1–H1 2.487 → 2.264", "O1–Nb1 1.958 → 2.076", "O2–Nb1 2.017 → 2.097", "Hf1–O2 2.168 → 2.093", "Hf2–O1 2.092 → 2.018", "Nb1–H1 1.689 → 1.757"], "columns": "atom | place at x = 0, in Å from the defect's middle | move to x = 1, in Å | moments at x = 0 and 1, in μB | Bader charges likewise", "nearest_atoms": ["H1 | -0.38 -0.06 0.76 | 0.09 0.11 0.11 | 0.00 -0.01 | -0.29 -0.40", "Nb1 | 0.38 0.06 -0.76 | 0.06 0.02 0.01 | 0.00 0.80 | 2.71 2.37", "O1 | -1.23 -1.01 -1.09 | -0.06 -0.02 -0.01 | 0.00 0.03 | -1.29 -1.33", "O2 | -0.62 1.75 -0.29 | -0.01 0.07 0.01 | 0.00 0.03 | -1.30 -1.32", "O3 | 1.17 -1.44 0.53 | 0.00 -0.05 0.05 | 0.00 0.02 | -1.36 -1.38", "O4 | -0.30 0.70 -2.66 | 0.03 -0.01 -0.01 | 0.00 0.00 | -1.32 -1.33", "O5 | -1.25 0.81 2.57 | -0.06 0.04 0.06 | 0.00 0.00 | -1.36 -1.35", "O6 | 1.99 1.16 -1.77 | 0.06 0.03 -0.06 | 0.00 0.02 | -1.38 -1.39", "O7 | 1.61 1.10 0.78 | 0.08 0.04 0.00 | 0.00 0.01 | -1.38 -1.39", "O8 | 1.51 -1.47 -2.02 | 0.03 -0.03 -0.01 | 0.00 0.01 | -1.39 -1.39", "O9 | -1.72 -1.88 1.51 | 0.00 0.00 0.01 | 0.00 0.00 | -1.36 -1.36", "Hf1 | 0.01 2.20 1.74 | -0.02 -0.05 -0.04 | 0.00 0.01 | 2.77 2.75", "Hf2 | -2.46 -2.55 -0.38 | 0.01 0.02 -0.01 | 0.00 0.01 | 2.77 2.76"]}, "curves_in_HSE06": {"columns": "x | Q in u½Å | the cell's energy in eV above its own minimum, of Nb_Hf–H_i(0) | of Nb_Hf–H_i(-1). Brackets mark a point that the curve leaves out, as one charge's electrons are changing their state there or before it, and a dash one that wasn't obtained.", "points": ["-1.88 | -3.29 | 2.617 | –", "-1.41 | -2.46 | 1.413 | –", "-0.94 | -1.64 | 0.611 | (2.147)", "-0.46 | -0.81 | 0.146 | 1.342", "0.00 | 0.00 | 0.000 | 0.629", "0.25 | 0.44 | 0.041 | 0.354", "0.50 | 0.87 | 0.162 | 0.158", "0.75 | 1.31 | 0.361 | 0.039", "1.00 | 1.75 | 0.636 | 0.000", "1.47 | 2.57 | 1.361 | 0.142", "1.97 | 3.44 | 2.420 | 0.605", "2.46 | 4.30 | 3.790 | 1.409", "2.97 | 5.19 | 5.538 | 2.613"]}, "host_crystal": {"primitive_cell_Å": ["5.1136 0.0000 -0.0068", "0.0000 5.1816 0.0000", "-0.8647 0.0000 5.2237"], "supercell_matrix": [[-1, 2, -1], [1, 2, 1], [2, -1, -1]], "nearest_image_Å": 12.4, "means_over_directions_in_r²SCAN": {"optical_permittivity": 4.55, "static_permittivity": 17.6, "mean_longitudinal_optical_phonon_meV": 83}, "masses_of_one_band_and_valley_in_HSE06": {"electron": {"density_of_states": 1.6, "harmonic_mean": 1.3}, "hole": {"density_of_states": 3.1, "harmonic_mean": 2.7}}}, "run_times": ["HSE06 relaxation and search for lower electronic states in our DFT code, 3 runs (145 atoms): 31 to 34 s each on one H100.", "HSE06 in our DFT code: both charges' relaxations, the points of both curves, and the searches for lower electronic states (145 atoms): 218 s on one H100.", "HSE06 relaxation of the perfect supercell, and band edges in the primitive cell, in our DFT code (144 atoms): 19 s on one H200.", "HSE06 electron–phonon couplings with the band edges in our DFT code (145 atoms): 179 s on one H100.", "DD-r²SCAN in our DFT code: both charges' relaxations, the points of both curves, and the searches for lower electronic states (145 atoms): 269 s on one H100.", "DD-r²SCAN relaxation of the perfect supercell, and band edges in the primitive cell, in our DFT code (144 atoms): 17 s on one H200.", "HISS in our DFT code: both charges' relaxations, the points of both curves, and the searches for lower electronic states (145 atoms): 308 s on one H100.", "HISS relaxation of the perfect supercell, and band edges in the primitive cell, in our DFT code (144 atoms): 49 s on one H200.", "r²SCAN in our DFT code: both charges' relaxations, the points of both curves, and the searches for lower electronic states (145 atoms): 1,105 s on 32 vCPUs (AMD EPYC 9755).", "r²SCAN relaxation of the perfect supercell, and band edges in the primitive cell, in our DFT code (144 atoms): 20 s on 32 vCPUs (AMD EPYC)."]}